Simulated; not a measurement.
{"formula": "ZnCr2S4", "space_group": "Fd-3m", "property": "relaxed structure and ground state", "method": {"name": "revPBE", "program": "dft", "in_general": "The crystal is relaxed with density functional theory in a plane-wave PAW code, using revPBE, a GGA functional, with spin. DFT starts from a learned potential's guess (PET-MAD or PET-OMat) where that lies near the starting structure, and from the starting structure too where the guess goes far. A few collinear magnetic orders are tried wherever a moment survives, and the relaxation keeps the starting symmetry unless such an order lowers it. All this is at 0 K, for perfectly ordered crystals, without zero-point energy, spin–orbit coupling, a Hubbard U or long-range dispersion forces."}, "values": {"volume_Å3_per_atom": 18.38, "density_g_per_cm3": 3.84, "formation_energy_eV_per_atom": -0.736, "band_gap_eV": 1.03, "least_direct_gap_eV": 1.12, "magnetic_order": "antiferromagnetic", "net_spin_moment_μB_per_formula_unit": 0.0, "largest_atomic_spin_moment_μB": 2.67}, "structure": {"origin_choice": 2, "cell": {"a": 10.097}, "sites": [["Zn", "8a", 0.125, 0.125, 0.125], ["Cr", "16d", 0.5, 0.5, 0.5], ["S", "32e", 0.2604, 0.2604, 0.2604]], "relaxed_in": "revPBE", "starting_structure": "a measured one from the Crystallography Open Database", "before_relaxation": {"space_group": "Fd-3m", "origin_choice": 2, "cell": {"a": 9.974}, "sites": [["Zn", "8a", 0.125, 0.125, 0.125], ["Cr", "16d", 0.5, 0.5, 0.5], ["S", "32e", 0.2596, 0.2596, 0.2596]]}}, "measured": ["Measured at an unlisted temperature: a = 9.974 Å (Wittlinger et al., Physics and Chemistry of Minerals, 1997; COD 9006521). The relaxed volume is 3.8% larger. In the measured cell, the relaxed fractional coordinates put every atom within 0.02 Å of its measured place."], "notes_on_the_results": {"notes": ["Relaxed ZnCr₂S₄: space group Fd-3m, 14 atoms in the primitive cell, 18.38 Å³ per atom, 3.84 g/cm³", "Neighbours: Zn has 4 S at 2.37 Å [ZnS₄ tetrahedron]. Cr has 6 S at 2.42 Å [CrS₆ octahedron, angles 85 to 95°]. S has 1 Zn at 2.37 Å and 3 Cr at 2.42 Å. The shortest Cr–Cr distance is 3.57 Å.", "Formation energy: −0.736 eV per atom, from hcp Zn (space group P6_3/mmc), antiferromagnetic bcc Cr (space group Im-3m) and orthorhombic S₈ (space group Fddd).", "Magnetism: antiferromagnetic, with no net moment. Spins are opposed in 1/3 of the Cr–Cr pairs at 3.57 Å. The spins form (100) layers 2.5 Å apart, two up and two down. The moments within atomic spheres, whose radii are about 0.4 of each atom's shortest bond and so grow with it, are Cr ±2.67; S ±0.07 and ±0.02 μB.", "This is the lowest state found from seven collinear starts. On the structure relaxed from parallel spins, rougher runs with fewer k-points give the states these energies in meV per Cr, by the share of Cr–Cr pairs that are opposed: this order (1/3 at 3.58 Å and 2/3 at 7.15 Å), −1.5; parallel, 0; half at 3.58 Å and 2/3 at 7.15 Å, +4.7; 2/3 at 3.58 Å and 2/3 at 7.15 Å, +11.2. With each relaxed and with the full k-points, this state lies 4.9 meV per Cr below parallel spins. The list leaves out further states, from +16.3 up.", "This order strains the crystal by up to 0.3% and shifts atoms by up to 0.02 Å, which is averaged out in the structure above.", "Band gap (revPBE): 1.03 eV, indirect. The least direct gap is 1.12 eV. That is in the zone of the magnetic cell, which is twice as large as the crystal's primitive cell and folds its bands."]}, "run_times": {"this_calculation": ["revPBE single point, 9 runs: from 5 s (14 atoms, 4×4×4 k-mesh, light settings) to 16 s (28 atoms, 32 k-points, spin-polarised, light settings) on 4 vCPUs (AMD EPYC), summing to 84 s.", "revPBE single point (28 atoms, 108 k-points, spin-polarised): 21 s on 16 vCPUs (Intel Xeon).", "revPBE relaxation (14 atoms, 4×4×4 k-mesh, spin-polarised, 5 steps): 11 s on 4 vCPUs (AMD EPYC).", "revPBE relaxation (28 atoms, 36 k-points, spin-polarised, 5 steps): 10 s on 16 vCPUs (AMD EPYC).", "revPBE single point with band energies, 3 runs (28 atoms, 108 k-points, spin-polarised): from 14 s (bands at 13 k-points) to 35 s (bands at 30 k-points) on 16 vCPUs (AMD EPYC), summing to 64 s.", "Together these used 32 vCPU-minutes."]}}